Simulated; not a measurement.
{"molecule": "Ru(PMe3)", "what": "How (trimethylphosphine)ruthenium ionises, takes up an electron and breaks into ions, in the gas", "formula": "C3H9PRu", "ligands": {"PMe3": "trimethylphosphine"}, "about": "Each species is calculated as one molecule in vacuum, in its lowest form found. Molecules are chosen to fill series, and some have never been made.", "series": ["The ions of M(PMe3), in the gas", "The ions of RuL (L neutral), in the gas", "The ions of Ru(CO)ₙ(PMe3), in the gas", "Ions by the loss of PMe3 from M(PMe3), in the gas", "Ions by the loss of L from RuL (L neutral), in the gas", "Ions by the loss of PMe3 from Ru(CO)ₙ(PMe3), in the gas"], "method": {"program": "PySCF 2.15.1, with density fitting. Our own code converges most of its orbitals, by direct minimisation, moves the atoms, and does some of its sums in a faster order.", "structures": "Relaxed in ωB97X-D3(BJ) and def2-TZVP (def2-SVP on C and H past 12 atoms), with core potentials beyond Kr, and with diffuse s and p functions for an anion. Differences of its forces gave the harmonic vibrations. Hirshfeld's charges and spins rest on spherical, spin-restricted Hartree–Fock atoms in their ground configurations, with fractional fillings.", "search": "A neutral's shapes, conformers and spins were searched with the learned potential OrbMol-v2, and then with DFT. Each ion was relaxed in its likely spins, first in def2-SVP, from the neutral's structure, from forms that the potential proposed and, with up to 8 atoms, from stretched and bent ones. It's the lowest form that any start reached, even if its bonds changed. Other isomers weren't searched for, and may lie lower.", "energies": "Differences of single points on those structures, with all electrons and scalar relativity (X2C), in x2c-TZVPPall with diffuse s, p and d functions (on H, x2c-TZVPall with a diffuse s). Each electronic state is the lowest found in ωB97X-D3(BJ), and the other methods start from it. Open shells are unrestricted, and so is a singlet where that was found to lower it. The main method is ωB97M-V, whose VV10 term is added after convergence, and B2GP-PLYP is a double hybrid. Each species has the spin that is lowest in ωB97M-V, unless all three other functionals put another lower. PBE0, and r²SCAN more so, tend to spread a hole or an extra electron too widely, which makes such ions too stable. An anion counts only if it holds its electron, in ωB97M-V and at its own structure, since the energy of one that doesn't depends on the basis.", "CCSD(T)": "On BHandHLYP's determinant of the same state, in x2c-QZVPPall with diffuse s to f functions (on H, x2c-TZVPPall with diffuse s and p). The empty orbitals are cut to the natural ones with fillings over about 10⁻⁴, and MP2 adds the rest. The valence is correlated, with the outer core of groups 1 to 12 and the filled d shell of groups 13 and 14. It isn't extrapolated to a complete basis.", "shared_terms": "Every method's value includes the same spin–orbit shift, from two-component X2C with Boettger's screening, in a split-valence basis, with 30% exact and 70% non-collinear Slater exchange, whose spin part is scaled where a transition metal's spin would otherwise change. In tests that scaling itself lowered a state by up to 0.14 eV (2% of an ionisation energy), and which states had it isn't recorded. The shift can also miss much of a degenerate level's lowering, which matters most in small radicals of heavy metals. Adiabatic values and thresholds are for 0 K, with the same unscaled zero-point energies. Vertical ones have none. An affinity is positive where the anion lies below the neutral.", "neutrals_whose_search_was_refined_in_PBE0-D3(BJ)_in_dft": ["PMe3"]}, "checks_against_measurements": ["On 24 measured vertical ionisation energies of transition metals' compounds (d⁰ and d¹⁰ halides and oxides, metallocenes and two carbonyls), ωB97M-V is off by a mean of 0.22 eV (2.3%), which passes the limit of 5% that was set beforehand, as do its trends. It had no case like this one, so this counts as unchecked.", "On 23 measured adiabatic ionisation energies of transition metals' compounds (small oxides, carbonyls, Cp compounds and three monofluorides), ωB97M-V is off by a mean of 0.22 eV (2.9%), which passes the limit of 5% that was set beforehand, as do its trends. It had no case like this one, so this counts as unchecked.", "On 36 measured adiabatic electron affinities of transition metals' compounds (mostly oxides and carbonyls, with only two halides), ωB97M-V is off by a mean of 0.20 eV (9.8%), which passes the limit of 12% that was set beforehand, as do its trends. It had no case like this one, so this counts as unchecked.", "On 14 measured vertical detachment energies (two thirds of them of metal halides' closed-shell anions), ωB97M-V is off by a mean of 0.13 eV (2.7%), but that is too few to judge. It gave no value for 1 more. Its mean signed error is -2.0%, and its largest is 0.22 eV. Its differences between related molecules are 17% off, and 5 of the 5 that are clearly not zero have the right sign. The other methods' mean errors are PBE0-D3(BJ) 11.1% on 14, r²SCAN-D4 15.0% on 14, B2GP-PLYP-D3(BJ) 5.4% on 14, CCSD(T) 1.2% on 14.", "On 16 measured thresholds of dissociative ionisation (of halomethanes, three hydrides and three carbonyls), ωB97M-V is off by a mean of 0.25 eV (2.1%), which passes the limit of 3% that was set beforehand, as do its trends. It had no case like this one, so this counts as unchecked.", "Vertical affinities and the other thresholds have no check of their own."], "check_of_the_search": "120 of these molecules, of up to 25 atoms, were drawn at random and calculated again from other starts, with twice the search. Of 63 main-group ones, 59 kept their ionisation energies and adiabatic affinity within 0.05 eV (about 0.5% of an ionisation energy), and in 1 a value changed by over 0.2 eV or only one search found the ion. Of 57 with a transition metal, 54 kept their ionisation energies and adiabatic affinity within 0.05 eV (about 0.5% of an ionisation energy), and in none a value changed by over 0.2 eV or only one search found the ion.", "check_in_a_second_code": "Psi4 1.11 repeated ωB97M-V's single points for 56 small molecules drawn at random, from its own first guess and with no search for the electronic state. Of 99 adiabatic ionisation energies and affinities, 88 agree within 0.02 eV (about 0.2% of an ionisation energy, or 1% of an affinity), and 9 differ by over 0.1 eV. In 8 of those Psi4's total energies are the higher, as they would be if it stopped in a higher state. The median difference is 0.3 meV. ", "doubts": ["One determinant may give only part of the spin–orbit lowering of the free Ru, so thresholds that produce it may be too high.", "One determinant may give only part of the spin–orbit lowering of the free Ru⁺, so thresholds that produce it may be too high.", "One determinant may give only part of the spin–orbit lowering of the free Ru⁻, so thresholds that produce it may be too high.", "Some of these results are doubtful; see the notes after them."], "ionisation": {"vertical_ionisation_energy": {"eV": {"ωB97M-V": 5.86, "PBE0-D3(BJ)": 5.63, "r²SCAN-D4": 5.64, "B2GP-PLYP-D3(BJ)": 5.77, "CCSD(T)": 5.92}, "agreement": "They agree on its sign, and span 0.29 eV (5% of ωB97M-V's).", "of_which_eV": {"spin–orbit": 0.0}}, "adiabatic_ionisation_energy": {"eV": {"ωB97M-V": 5.64, "PBE0-D3(BJ)": 5.45, "r²SCAN-D4": 5.49, "B2GP-PLYP-D3(BJ)": 5.59, "CCSD(T)": 5.75}, "agreement": "They agree on its sign, and span 0.30 eV (5% of ωB97M-V's).", "of_which_eV": {"zero-point": 0.01, "spin–orbit": -0.01}}, "the_ion's_relaxation_from_the_neutral's_structure_in_ωB97M-V_eV": -0.22, "the_orbital_that_is_emptied_in_ωB97M-V": {"percent_on": {"Ru 4d": 48, "Ru 5s": 44, "P 3p": 5}, "rms_radius_Å": 1.7, "without_that_electron_it_is_a": "quartet"}}, "attachment": {"vertical_electron_affinity": {"eV": {"ωB97M-V": 0.14, "PBE0-D3(BJ)": 0.4, "r²SCAN-D4": 0.66, "B2GP-PLYP-D3(BJ)": 0.37, "CCSD(T)": 0.46}, "agreement": "They agree on its sign, and span 0.52 eV (371% of ωB97M-V's).", "of_which_eV": {"spin–orbit": 0.02}}, "adiabatic_electron_affinity": {"eV": {"ωB97M-V": 0.24, "PBE0-D3(BJ)": 0.5, "r²SCAN-D4": 0.78, "B2GP-PLYP-D3(BJ)": 0.48, "CCSD(T)": 0.59}, "agreement": "They agree on its sign, and span 0.54 eV (225% of ωB97M-V's).", "of_which_eV": {"zero-point": 0.04, "spin–orbit": 0.02}}, "anion's_vertical_detachment_energy": {"eV": {"ωB97M-V": 0.29, "PBE0-D3(BJ)": 0.36, "r²SCAN-D4": 0.53, "B2GP-PLYP-D3(BJ)": 0.31, "CCSD(T)": 0.62}, "agreement": "They agree on its sign, and span 0.33 eV (114% of ωB97M-V's).", "of_which_eV": {"spin–orbit": 0.0}}, "the_ion's_relaxation_from_the_neutral's_structure_in_ωB97M-V_eV": -0.06, "the_extra_electron's_orbital_in_the_relaxed_anion_in_ωB97M-V": {"percent_on": {"Ru 5s": 78, "Ru 4d": 9, "beyond the free atoms' filled and partly filled shells": 11}, "rms_radius_Å": 2.8, "without_that_electron_it_is_a": "triplet"}}, "breaking": {"a_threshold_is": "The least energy that an electron has to bring, for two parts at rest in their lowest forms. An ion can appear later than that, since no barrier or rate of breaking is calculated, and attachment happens only at the molecule's resonances, which aren't calculated either. A negative threshold means that the step gives out energy. To break a bond into neutrals or an ion pair, an electron usually has to excite the molecule first, which can take several eV more than the energy given. Only the breaks that are listed were calculated, and another, such as one within a ligand or the loss of H2 or HX, may need less.", "breaks": [{"parts": [{"species": "Ru", "name": "ruthenium atom", "spins": {"Ru": "quintet", "Ru⁺": "quartet", "Ru⁻": "quartet"}, "in_ωB97M-V_eV": {"adiabatic ionisation energy": 6.88, "adiabatic electron affinity": 0.95}}, {"species": "PMe3", "name": "trimethylphosphine", "spins": {"PMe3": "singlet", "PMe3⁺": "doublet"}, "in_ωB97M-V_eV": {"adiabatic ionisation energy": 7.79}, "notes": ["No form of PMe3⁻ was found that holds its electron and lies less than 1 eV above PMe3, in ωB97X-D3(BJ) and without zero-point energy."]}], "thresholds": [{"bond dissociation energy at 0 K": "Ru(PMe3) → Ru + PMe3", "eV": {"ωB97M-V": 1.61, "PBE0-D3(BJ)": 1.47, "r²SCAN-D4": 1.55, "B2GP-PLYP-D3(BJ)": 1.61, "CCSD(T)": 1.62}, "agreement": "They agree on its sign, and span 0.15 eV (9% of ωB97M-V's).", "of_which_eV": {"zero-point": -0.05, "spin–orbit": -0.02}}, {"dissociative ionisation": "e⁻ + Ru(PMe3) → Ru⁺ + PMe3 + 2 e⁻", "eV": {"ωB97M-V": 8.49, "PBE0-D3(BJ)": 8.78, "r²SCAN-D4": 9.06, "B2GP-PLYP-D3(BJ)": 8.77, "CCSD(T)": 8.83}, "agreement": "They agree on its sign, and span 0.57 eV (7% of ωB97M-V's).", "of_which_eV": {"zero-point": -0.05, "spin–orbit": -0.17}, "dissociation_energy_of_Ru(PMe3)⁺_into_these_in_ωB97M-V_eV": 2.85}, {"dissociative ionisation": "e⁻ + Ru(PMe3) → Ru + PMe3⁺ + 2 e⁻", "eV": {"ωB97M-V": 9.41, "PBE0-D3(BJ)": 9.05, "r²SCAN-D4": 9.06, "B2GP-PLYP-D3(BJ)": 9.29, "CCSD(T)": 9.46}, "agreement": "They agree on its sign, and span 0.41 eV (4% of ωB97M-V's).", "of_which_eV": {"zero-point": -0.06, "spin–orbit": -0.02}, "dissociation_energy_of_Ru(PMe3)⁺_into_these_in_ωB97M-V_eV": 3.76}, {"dissociative attachment": "e⁻ + Ru(PMe3) → Ru⁻ + PMe3", "eV": {"ωB97M-V": 0.67, "PBE0-D3(BJ)": 0.7, "r²SCAN-D4": 0.71, "B2GP-PLYP-D3(BJ)": 0.75, "CCSD(T)": 0.59}, "agreement": "They agree on its sign, and span 0.16 eV (24% of ωB97M-V's).", "of_which_eV": {"zero-point": -0.05, "spin–orbit": -0.03}, "dissociation_energy_of_Ru(PMe3)⁻_into_these_in_ωB97M-V_eV": 0.9}, {"ion pair": "e⁻ + Ru(PMe3) → Ru⁻ + PMe3⁺ + e⁻", "eV": {"ωB97M-V": 8.46, "PBE0-D3(BJ)": 8.27, "r²SCAN-D4": 8.22, "B2GP-PLYP-D3(BJ)": 8.43, "CCSD(T)": 8.43}, "agreement": "They agree on its sign, and span 0.24 eV (3% of ωB97M-V's).", "of_which_eV": {"zero-point": -0.06, "spin–orbit": -0.03}}]}], "notes": ["In ωB97M-V the lowest dissociative ionisation here is e⁻ + Ru(PMe3) → Ru⁺ + PMe3 + 2 e⁻, at 8.49 eV. It's the lowest in the other methods too."]}, "structures": [{"species": "Ru(PMe3)", "spin": "triplet", "⟨S²⟩_in_ωB97M-V": 2.02, "spins_relaxed": ["singlet", "triplet", "quintet"], "electronic_energies_of_other_low_spins_over_this_one_eV": {"singlet": {"ωB97M-V": 0.32, "PBE0-D3(BJ)": 0.19, "r²SCAN-D4": 0.11, "B2GP-PLYP-D3(BJ)": 0.15, "note": "This is a mixture of spins (⟨S²⟩ is 0.99 in ωB97M-V), so the pure singlet's gap may differ much. It's probably about twice as large."}}, "starts_relaxed": {"by the learned potential": 102, "by DFT": 3}, "in_ωB97X-D3(BJ)": {"parts": [{"part": "Ru", "count": 1, "Hirshfeld_charge_e": -0.09, "Hirshfeld_spin": 2.01}, {"part": "PMe3", "count": 1, "distances_Å": {"Ru–P": 2.162}, "Hirshfeld_charge_e": 0.09, "Hirshfeld_spin": -0.01}], "zero_point_energy_eV": 3.135, "atoms_Å": "Ru 0.000 0.000 0.000; C -1.963 2.577 -1.065; P -0.955 1.136 -1.572; C -2.142 0.243 -2.643; C 0.134 1.901 -2.828; H -2.405 3.086 -1.937; H -2.767 2.241 -0.394; H -1.330 3.286 -0.511; H -2.571 0.909 -3.410; H -1.628 -0.595 -3.134; H -2.952 -0.169 -2.023; H 0.835 2.587 -2.332; H 0.722 1.116 -3.326; H -0.448 2.455 -3.582"}}, {"species": "Ru(PMe3)⁺", "spin": "quartet", "⟨S²⟩_in_ωB97M-V": 3.76, "spins_relaxed": ["doublet", "quartet", "sextet"], "electronic_energies_of_other_low_spins_over_this_one_eV": {"doublet": {"ωB97M-V": 0.45, "PBE0-D3(BJ)": 0.56, "r²SCAN-D4": 0.53, "B2GP-PLYP-D3(BJ)": 0.59, "note": "This is a mixture of spins (⟨S²⟩ is 1.36 in ωB97M-V), so the pure doublet's gap may differ much."}}, "starts_relaxed": {"by the learned potential": 24, "by DFT": 5}, "in_ωB97X-D3(BJ)": {"parts": [{"part": "Ru", "count": 1, "Hirshfeld_charge_e": 0.53, "Hirshfeld_spin": 2.92}, {"part": "PMe3", "count": 1, "distances_Å": {"Ru–P": 2.295}, "Hirshfeld_charge_e": 0.47, "Hirshfeld_spin": 0.08}], "zero_point_energy_eV": 3.142, "atoms_Å": "Ru 0.000 0.000 0.000; C -1.979 2.603 -1.070; P -1.006 1.202 -1.676; C -2.151 0.220 -2.677; C 0.172 1.911 -2.854; H -2.434 3.140 -1.916; H -2.777 2.246 -0.403; H -1.334 3.297 -0.512; H -2.599 0.848 -3.462; H -1.616 -0.616 -3.150; H -2.952 -0.185 -2.042; H 0.862 2.591 -2.333; H 0.755 1.111 -3.331; H -0.365 2.475 -3.632"}}, {"species": "Ru(PMe3)⁻", "spin": "doublet", "⟨S²⟩_in_ωB97M-V": 1.22, "spins_relaxed": ["doublet", "quartet"], "electronic_energies_of_other_low_spins_over_this_one_eV": {"quartet": {"ωB97M-V": 0.2, "PBE0-D3(BJ)": 0.29, "r²SCAN-D4": 0.45, "B2GP-PLYP-D3(BJ)": 0.23}}, "starts_relaxed": {"by the learned potential": 20, "by DFT": 3}, "in_ωB97X-D3(BJ)": {"parts": [{"part": "Ru", "count": 1, "Hirshfeld_charge_e": -0.73, "Hirshfeld_spin": 0.99}, {"part": "PMe3", "count": 1, "distances_Å": {"Ru–P": 2.117}, "Hirshfeld_charge_e": -0.27, "Hirshfeld_spin": 0.02}], "zero_point_energy_eV": 3.098, "atoms_Å": "Ru 0.000 0.000 0.000; C -1.984 2.573 -1.110; P -0.941 1.102 -1.543; C -2.153 0.252 -2.660; C 0.094 1.903 -2.856; H -2.432 3.056 -1.997; H -2.783 2.248 -0.427; H -1.359 3.302 -0.573; H -2.580 0.929 -3.422; H -1.645 -0.587 -3.160; H -2.965 -0.166 -2.046; H 0.790 2.607 -2.375; H 0.695 1.126 -3.353; H -0.509 2.440 -3.610"}}], "notes_on_the_results": {"doubts": ["ωB97M-V is 0.35 eV from CCSD(T) for the adiabatic electron affinity, so the main value is unsure.", "CCSD(T) is unsure, since its triples move it by 0.61 eV for e⁻ + Ru(PMe3) → Ru⁺ + PMe3 + 2 e⁻.", "In the reference determinant of B2GP-PLYP-D3(BJ), Ru(PMe3) is a mixture of spins (⟨S²⟩ is 2.30, against 2.00 for a pure triplet), which makes B2GP-PLYP-D3(BJ) less sure.", "In ωB97M-V, Ru(PMe3)⁻ is a mixture of spins (⟨S²⟩ is 1.22, against 0.75 for a pure doublet), and no energy is corrected for that.", "In ωB97M-V, Ru(PMe3)⁻ at the neutral's structure is a mixture of spins (⟨S²⟩ is 1.27, against 0.75 for a pure doublet), and no energy is corrected for that.", "In r²SCAN-D4 and B2GP-PLYP-D3(BJ) the adiabatic affinity is above the vertical detachment energy, by up to 0.20 eV in electronic energy, which a method's own lowest structures and states couldn't give. These are single points on ωB97X-D3(BJ)'s, so at least one of the two values is poor there."]}, "run_times": ["search over shapes, conformers and spins, with the learned potential OrbMol-v2 (14 atoms): 70 s on 4 vCPUs (AMD EPYC).", "ωB97X-D3(BJ) relaxations of a neutral species, with its vibrations, and its single points in four functionals and with spin–orbit coupling, and its ions at that structure, its Hartree–Fock orbitals and its dipole in small fields, in PySCF (14 atoms): 1,952 s on 8 vCPUs (AMD EPYC).", "CCSD(T) in a quadruple-zeta basis, in PySCF, 6 runs (14 atoms): 1,604 to 6,096 s each on 16 vCPUs (AMD EPYC).", "search over the ions' shapes, conformers and spins, with the learned potential OrbMol-v2, 2 runs (13 to 14 atoms): 26 to 29 s each on 4 vCPUs (AMD EPYC, Intel Xeon).", "ωB97X-D3(BJ) relaxations of a cation, with its vibrations, and its single points in four functionals and with spin–orbit coupling, in PySCF (14 atoms): 722 s on 8 vCPUs (Intel Xeon).", "ωB97X-D3(BJ) relaxations of an anion, with its vibrations, and its single points in four functionals and with spin–orbit coupling, in PySCF (14 atoms): 1,165 s on 8 vCPUs (AMD EPYC).", "ωB97X-D3(BJ) relaxations of a neutral species, with its vibrations, and its single points in four functionals and with spin–orbit coupling, and its ions at that structure, its Hartree–Fock orbitals and its dipole in small fields, in PySCF, 2 runs (1 to 13 atoms): 232 to 248 s each on 4 vCPUs (AMD EPYC).", "CCSD(T) in a quadruple-zeta basis, in PySCF, 3 runs (1 atoms): 30 to 47 s each on 4 vCPUs (AMD EPYC).", "ωB97X-D3(BJ) relaxations of a cation, with its vibrations, and its single points in four functionals and with spin–orbit coupling, in PySCF, 2 runs (1 to 13 atoms): 106 to 298 s each on 4 vCPUs (AMD EPYC).", "ωB97X-D3(BJ) relaxations of an anion, with its vibrations, and its single points in four functionals and with spin–orbit coupling, in PySCF (1 atoms): 84 s on 4 vCPUs (AMD EPYC).", "CCSD(T) in a quadruple-zeta basis, in PySCF, 2 runs (13 atoms): 243 to 280 s each on 8 vCPUs (AMD EPYC).", "ωB97X-D3(BJ) relaxations of an anion, in PySCF (13 atoms): 48 s on 4 vCPUs (AMD EPYC)."]}